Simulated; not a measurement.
{"formula": "KNaSi2O5", "space_group": "P2_1/c", "property": "Bader charges", "method": {"name": "r²SCAN, with Bader's analysis of the density", "program": "our DFT code", "known_error": "In our tests on over 100 crystals, our DFT code's and VASP's mean charges of an element differed by 0.01 e in the median, and by about 0.3 e at most, in perchlorates, where our DFT code's match a calculation with all the electrons."}, "notes": ["Sites are numbered by element in the order of the structure's list, and are given only where an element's atoms differ by 0.05 e or more.", "A Bader charge is not an oxidation state: in a salt it's usually smaller, and in an alloy it also counts how the atoms share the space.", "Our own script averages the atoms' charges, and gives any maximum of the density on a bond between two like atoms of a non-metal or metalloid to those atoms.", "The remaining notes are on the crystal's structure and ground state.", "The gap in r²SCAN is typically 20 to 30% too narrow, by our tests."], "values": {"mean_charges_e": {"K": 0.88, "Na": 0.89, "Si": 3.32, "O": -1.68}, "charges_of_unlike_sites_e": {"O1": -1.7, "O2": -1.64, "O3": -1.65, "O4": -1.7, "O5": -1.7}, "mean_basin_volumes_Å3": {"K": 19.9, "Na": 8.3, "Si": 2.8, "O": 17.6}}, "structure": {"cell": {"a": 4.842, "b": 13.576, "c": 7.419, "beta": 91.31}, "sites": [["K", "4e", 0.2001, 0.2009, 0.2868], ["Na", "4e", 0.277, 0.5939, 0.9749], ["Si", "4e", 0.1951, 0.0488, 0.7824], ["Si", "4e", 0.2983, 0.6305, 0.5138], ["O", "4e", 0.1297, 0.5694, 0.6683], ["O", "4e", 0.2197, 0.7416, 0.4913], ["O", "4e", 0.2495, 0.0743, 0.5793], ["O", "4e", 0.2518, 0.5695, 0.3213], ["O", "4e", 0.3731, 0.1146, 0.9305]], "relaxed_in": "r²SCAN", "starting_structure": "a measured one from the Crystallography Open Database"}, "ground_state": {"method": "r²SCAN", "program": "our DFT code", "energy_above_hull_meV_per_atom": 0, "magnetic_order": "none"}, "run_times": {"this_property": ["Our DFT code, r²SCAN single point with Bader charges (36 atoms, 80 k-points): 27 s on 16 vCPUs (AMD EPYC)."]}}